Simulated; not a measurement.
{"formula": "CaYMg", "space_group": "I4mm", "property": "magnetic ground state among collinear orders", "method": {"name": "r²SCAN", "program": "dft", "known_error": "On metals with no moment on V to Ni or in an f shell in our tests, it told rightly whether a magnet has a net moment or is an antiferromagnet in 4 of 7, gave moments to 7 of 18 that have no magnetic order, and made weak magnets' moments several times too large. Its competing phases and elements may have used any of our builds. Put on one zero, their energies agreed within 0.13 meV per atom in nine of ten, but about one magnetic run in fifty ended in another state."}, "notes": ["The moments are spins alone, and a site's is that within a sphere whose radius is about 0.4 of its atom's shortest bond."], "caution": "Some of these results are doubtful; see the notes after them.", "values": {"magnetic_order": "antiferromagnetic", "kind_of_order_is_decided_in_this_method": false, "net_moment_μB_per_formula_unit": 0.0, "site_moments_μB": {"Y": [0.21, -0.21]}, "list_of_orders": [{"order": "the ground state's order (spins opposed in none of the Y–Y pairs at 3.79 Å and all at 7.25 Å)", "energy_meV_per_magnetic_atom": -3.6}, {"order": "parallel spins", "energy_meV_per_magnetic_atom": 0}, {"order": "spins opposed in half of the Y–Y pairs at 3.79 Å and half at 7.25 Å", "energy_meV_per_magnetic_atom": 8.7}, {"order": "no moments", "energy_meV_per_magnetic_atom": 16.2}]}, "structure": {"cell": {"a": 3.791, "c": 13.472}, "sites": [["Ca", "2a", 0, 0, 0], ["Y", "2a", 0, 0, 0.2975], ["Mg", "2a", 0, 0, 0.6571]], "relaxed_in": "r²SCAN", "starting_structure": "a calculated one from the Alexandria database"}, "ground_state": {"method": "r²SCAN", "program": "dft", "energy_above_hull_meV_per_atom": 75}, "notes_on_the_results": {"notes": ["By their coarse meshes of k-points, the list's energies can be several meV off.", "Another structure of this formula, one from Alexandria in space group P4/nmm, lies 45 meV per atom below the crystal.", "The magnetic order is undecided, since the lowest states are too close to rank with confidence. One of them has a net moment of 0.4 μB per formula unit, and the values are for another. Spins are parallel out to 5.36 Å, and opposed in all of the Y–Y pairs at 7.25 Å and in none at 7.58 Å. The spins form alternating (001) layers, 6.7 Å apart. DFT often gives a metal weak moments that the real one lacks, so this one's may not be real.", "This is the lowest state found from six collinear starts. The list's distances and energies, per Y, are from rougher runs with fewer k-points, on the structure relaxed from parallel spins. With the full k-points, and relaxed only where that promised a gain, this state lies 2.2 meV per Y below parallel spins. Relaxing this order promised next to no gain, so its structure is the one to which the parallel start relaxed."]}}